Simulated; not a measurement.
{"material": "amorphous Si₄O₅N₂", "defect": "Zr in place of Si", "method": "These results are calculated by density functional theory, in the hybrid HSE06 unless a key names another functional. The film is modelled by 6 periodic cells, with no surface, which were chosen from 32 for a low energy, a wide gap and few dangling bonds. First learned NEP potentials quenched them from the melt at about 4 K/ps and a chosen density, with springs against gas molecules, and the learned PET-MAD-S 1.6 annealed those. r²SCAN then aged each by keeping whichever of over 100 local disturbances lowered it, and r²SCAN+rVV10 relaxed it to zero stress. Plain r²SCAN then relaxed its atoms once more. Each site is a random Si atom of a cell. The film only relaxes about the defect, and isn't melted or annealed with it, so an impurity that was there during growth may be bonded otherwise. Our plane-wave PAW DFT code relaxed each charge at fixed volume and spin, first in r²SCAN (500 eV) from distorted starts and from the neighbouring charges' structures, and then in HSE06 (450 eV) from the best of those, at the k-point (¼, ¼, ¼), with Γ too for the band edges. Spin–orbit coupling and zero-point motion are left out. Charged cells have Kumagai and Oba's correction, and vertical levels that of Gake et al., both in our own code, with the film's dielectric constants from perturbation theory in r²SCAN, at Γ in one to three of its cells.", "known_error": "In our tests, mostly on vacancies, H and main-group guests in oxides and nitrides, a site's thermodynamic level in HSE06 moved by 0.05 eV in VASP at the same structures (root mean square), by 0.2 in a cell four times as large, and by 0.2 with 60% more starts, which moved a mean of six sites by 0.1. Most hardly moved, and a few by 1 eV or more. Those starts moved HSE06's vertical levels by 0.4 eV, and formation energies in both HSE06 and r²SCAN by 0.2, apart from two sites in Si₃N₄. Where we compared them, HSE06's gaps of such cells lay from about 1.5 eV under measured ones (SiO₂ and AlN) to about 1 over (Nb₂O₅), so whether a level near an edge is in a real film's gap isn't settled.", "check_against_measurements": "We found no measured level of an identified defect in an amorphous nitride. In HSE06, eleven vertical levels in amorphous oxides were 0.9 eV from measured absorption, photoemission and detrapping energies (root mean square), which misses our bar of 0.6, though an absorption also has the attraction that these leave out. The error in a change was 1.2 eV, against 2.1 for predicting none. HSE06's thermodynamic levels in two silicate glasses failed against redox potentials in melts: under 80% of pairs were in order, and changes were worse than predicting none. A melt compensates each charge and these cells don't, and the errors follow the defect's charge, by about 1 eV for each unit.", "warnings": ["Some of these results are doubtful; see the notes after them."], "definitions": "A level is the Fermi level at which two relaxed charges are equal in energy, whatever barrier lies between them. A vertical level keeps the atoms of its first charge, and has no attraction between electron and hole. Each method's edges are its own highest filled and lowest empty levels of the same cell with nothing added. They can be tail states, and they and the film's own traps can lie on the miscoordinated atoms that a fast quench leaves. U is the level at which a charge gains an electron less that at which it loses one. It is given only at sites where every carrier is on or beside the defect, and the spin on the Zr changes in both steps with no bond between anions made or broken, so its mean needn't be the difference of the mean levels. A carrier counts as spread if under about half of it lies in a sphere of 15 atoms' volume. So small a cell can't hold a shallow, hydrogen-like state. A state with no unpaired electron is spin-restricted. Each method has its own state of each charge, which is the lowest that it found, except that one with a spread carrier has to be 0.7 eV lower to count, and one with a carrier trapped elsewhere 0.5 eV. Charges that weren't tried can be lower, as the film itself can trap further carriers. A bond is any contact within 0.45 Å of the covalent radii's sum that no third atom bridges at over 80°. Formation energies have the Fermi level at the method's own valence edge, and exchange atoms with ω-Zr and Si. They leave out what the glass itself gained, where undoing the defect shows a gain. If the Zr held all the change, its formal valence would be the charge plus 4. An atom's spin or share is that in its Voronoi cell.", "charges_tried": ["+1", "0", "−1"], "site": "1 of 6", "place_angstrom": [3.52, 10.02, 10.98], "bonds_of_the_Si_that_was_there_in_r2scan": "O at 1.60, O at 1.61, O at 1.64, N at 1.70 Å", "the_host_cells_atoms_by_number_of_bonds_in_r2scan": {"N": {"3": 20}, "O": {"2": 50}, "Si": {"4": 40}}, "structure_before_relaxing_made_from_the_r2scan_host": {"lattice_angstrom": [[11.574, -0.04, 0.203], [-0.044, 11.236, -0.075], [0.204, -0.074, 11.599]], "positions_angstrom": {"N1": [2.67, 6.9, 1.96], "N2": [1.54, 3.91, 9.04], "N3": [3.67, 4.65, 10.01], "N4": [10.98, 0.37, 2.3], "N5": [0.62, 5.3, 3.11], "N6": [0.27, 7.25, 7.81], "N7": [1.15, 5.14, 0.28], "N8": [6.5, 8.74, 4.16], "N9": [10.29, 5.96, 1.54], "N10": [2.75, 3.07, 4.61], "N11": [1.92, 1.65, 2.44], "N12": [7.87, 10.14, 11.27], "N13": [1.7, 2.28, 6.72], "N14": [1.36, 7.11, 5.52], "N15": [8.42, 1.54, 7.54], "N16": [3.26, 4.47, 2.18], "N17": [1.49, 9.8, 2.0], "N18": [11.43, 2.34, 4.51], "N19": [8.1, 7.32, 2.9], "N20": [2.43, 0.16, 0.03], "O21": [5.03, 6.6, 9.18], "O22": [5.14, 10.23, 11.0], "O23": [9.09, 9.21, 4.62], "O24": [10.49, 8.68, 2.41], "O25": [7.11, 7.86, 7.9], "O26": [2.79, 9.64, 9.6], "O27": [0.71, 4.52, 5.67], "O28": [4.56, 1.7, 6.12], "O29": [4.95, 10.43, 5.58], "O30": [8.1, 6.98, 5.73], "O31": [11.71, 1.29, 11.48], "O32": [6.52, 8.1, 10.41], "O33": [8.93, 1.25, 0.52], "O34": [4.67, 2.24, 2.72], "O35": [6.33, 2.94, 8.44], "O36": [5.36, 6.6, 2.75], "O37": [9.65, 4.29, 3.81], "O38": [0.66, 7.75, 0.39], "O39": [8.67, 1.97, 4.79], "O40": [6.57, 4.82, 10.17], "O41": [9.39, 6.57, 8.12], "O42": [7.19, 5.27, 7.56], "O43": [3.96, 11.08, 2.03], "O44": [6.07, 8.76, 1.37], "O45": [10.72, 8.95, 6.55], "O46": [6.19, 0.11, 3.42], "O47": [8.95, 7.99, 0.44], "O48": [11.11, 3.14, 2.02], "O49": [4.96, 9.07, 8.33], "O50": [9.83, 3.55, 6.44], "O51": [6.29, 0.99, 0.99], "O52": [2.81, 6.11, 7.8], "O53": [3.79, 3.86, 7.25], "O54": [8.78, 3.76, 8.95], "O55": [-0.03, 10.13, 4.14], "O56": [10.63, 6.48, 5.3], "O57": [3.46, 11.07, 7.55], "O58": [9.87, 8.58, 9.67], "O59": [10.29, 10.28, -0.01], "O60": [2.61, 8.63, 7.2], "O61": [1.62, 1.22, 9.22], "O62": [2.36, 2.65, 11.34], "O63": [7.38, 11.01, 5.55], "O64": [10.97, 2.32, 8.45], "O65": [6.02, 0.39, 7.92], "O66": [7.38, 1.24, 10.1], "O67": [10.99, 6.29, 10.4], "O68": [3.18, 8.76, 0.27], "O69": [9.99, 0.11, 6.04], "O70": [4.81, 6.0, 0.34], "Si71": [4.82, 0.29, 6.83], "Si72": [9.46, 7.47, 1.89], "Si73": [10.55, 7.19, 9.12], "Si74": [10.32, 9.93, 5.36], "Si75": [7.99, 6.66, 7.31], "Si76": [7.72, 0.6, 11.55], "Si77": [11.48, 6.28, 0.26], "Si78": [3.31, 2.71, 6.21], "Si79": [10.71, 4.64, 2.61], "Si80": [1.83, 5.39, 1.9], "Si81": [1.97, 8.3, 1.23], "Si82": [9.33, 9.21, 11.08], "Si83": [0.55, 5.83, 4.74], "Si84": [7.03, 1.47, 8.54], "Si85": [4.16, 6.0, 1.83], "Si86": [5.09, 5.49, 10.39], "Si87": [9.56, 2.81, 7.87], "Si88": [7.22, 4.23, 8.8], "Si89": [0.19, 1.89, 2.67], "Si90": [10.39, 0.54, 0.69], "Si91": [3.44, 9.58, 8.15], "Si92": [2.18, 4.1, 10.68], "Si93": [6.43, 7.84, 2.67], "Si94": [6.4, 9.29, 11.47], "Si95": [2.42, 0.09, 1.76], "Si96": [11.45, 9.98, 2.73], "Si97": [1.88, 7.21, 7.16], "Si98": [5.89, 7.92, 8.93], "Si99": [1.03, 2.44, 8.3], "Si100": [5.31, 0.81, 2.28], "Si101": [11.34, 7.48, 6.39], "Si102": [2.99, 4.64, 8.42], "Si103": [8.55, 0.85, 5.99], "Si104": [1.13, 3.0, 5.26], "Si105": [1.7, 1.26, 10.84], "Si106": [8.04, 8.01, 4.49], "Si107": [6.23, 10.35, 4.61], "Si108": [3.19, 2.88, 2.95], "Si109": [9.87, 3.07, 4.88], "Zr110": [3.52, 10.02, 10.98]}}, "gap_in_hse06_ev": 5.95, "gap_in_r2scan_ev": 4.99, "levels": [{"charges": "+1/0", "above_valence_edge_in_hse06_ev": 0.26, "below_conduction_edge_in_hse06_ev": 5.69, "above_valence_edge_in_r2scan_ev": -0.24, "notes_on_hse06": ["Here the spin changes on the atoms beside the Zr, and hardly on the Zr itself."]}, {"charges": "0/−1", "above_valence_edge_in_hse06_ev": 5.62, "below_conduction_edge_in_hse06_ev": 0.33, "above_valence_edge_in_r2scan_ev": 4.92}], "vertical_levels": [{"from_charge": "+1", "to_charge": "0", "above_valence_edge_in_hse06_ev": 1.49, "below_conduction_edge_in_hse06_ev": 4.46}, {"from_charge": "0", "to_charge": "−1", "above_valence_edge_in_hse06_ev": 6.61, "below_conduction_edge_in_hse06_ev": -0.66, "notes_on_hse06": ["Here it lies within the conduction band."]}, {"from_charge": "−1", "to_charge": "0", "above_valence_edge_in_hse06_ev": 4.42, "below_conduction_edge_in_hse06_ev": 1.53}], "states_in_hse06": [{"charge": "+1", "unpaired_electrons": 1, "carriers": "on or beside the defect", "lowest_of_the_charges_tried_at_fermi_levels": "below 0.26 eV", "formation_energy_in_r2scan_ev": 0.22, "correction_included_in_hse06_ev": 0.45, "bonds_of_the_added_Zr": "O at 1.87, O at 1.94, O at 2.00, N at 2.17, O at 2.36, O at 2.53 Å", "atoms_with_most_spin": [{"atom": "N20", "spin": 0.75, "from_the_added_atom_angstrom": 2.2, "bonds": "Si at 1.71, Si at 1.74, Zr at 2.17 Å"}, {"atom": "N17", "spin": 0.13, "from_the_added_atom_angstrom": 3.4, "bonds": "Si at 1.75, Si at 1.77, Si at 1.80 Å"}], "other_minima": [{"uncorrected_energy_over_this_in_hse06_ev": 0.19, "unpaired_electrons": 1, "carriers": "some trapped elsewhere in the film"}], "unpaired_electrons_tried_in_either_method": [1], "starts": {"HSE06": 3, "r²SCAN": 8}, "largest_force_ev_per_angstrom": 0.009, "relaxed_positions_of_atoms_that_moved_over_0.15_angstrom": {"N12": [8.13, 10.11, 11.32], "N20": [2.0, 0.23, 0.03], "O21": [4.94, 6.64, 9.32], "O22": [5.65, 10.26, 11.15], "O25": [6.85, 7.92, 7.83], "O26": [2.35, 9.62, 9.5], "O28": [4.45, 1.52, 6.04], "O29": [4.99, 10.24, 5.69], "O31": [11.45, 1.53, 11.4], "O32": [6.72, 8.02, 10.4], "O41": [9.3, 6.76, 8.23], "O43": [3.87, 11.23, 1.51], "O44": [6.29, 8.58, 1.37], "O45": [10.9, 9.05, 6.53], "O46": [5.82, -0.15, 3.34], "O47": [9.12, 8.01, 0.44], "O49": [4.73, 9.17, 8.91], "O52": [2.83, 5.91, 7.68], "O53": [3.84, 3.64, 7.33], "O58": [10.14, 8.66, 9.71], "O59": [10.5, 10.36, 0.04], "O60": [2.84, 8.39, 7.15], "O61": [1.44, 1.21, 9.17], "O63": [7.31, 11.09, 5.37], "O68": [3.26, 8.63, 0.28], "Si75": [7.91, 6.75, 7.39], "Si82": [9.59, 9.25, 11.12], "Si91": [3.23, 9.5, 8.19], "Si93": [6.53, 7.72, 2.71], "Si94": [6.76, 9.16, 11.52], "Si95": [2.28, 0.16, 1.75], "Si97": [1.93, 7.07, 7.1], "Si98": [5.83, 7.95, 9.06], "Si105": [1.39, 1.38, 10.75], "Zr110": [3.75, 10.08, 10.85]}}, {"charge": "0", "unpaired_electrons": 0, "lowest_of_the_charges_tried_at_fermi_levels": "above 0.26 eV and below 5.62 eV", "formation_energy_in_r2scan_ev": -0.02, "bonds_of_the_added_Zr": "O at 1.89, O at 1.98, O at 2.00, N at 2.02, O at 2.43 Å", "unpaired_electrons_tried_in_either_method": [0], "starts": {"HSE06": 1, "r²SCAN": 8}, "largest_force_ev_per_angstrom": 0.013, "relaxed_positions_of_atoms_that_moved_over_0.15_angstrom": {"N12": [8.07, 10.13, 11.32], "N20": [2.16, 0.19, 0.01], "O22": [5.52, 10.27, 11.11], "O25": [6.93, 7.92, 7.84], "O26": [2.31, 9.42, 9.29], "O29": [4.99, 10.3, 5.67], "O31": [11.57, 1.48, 11.42], "O32": [6.68, 8.06, 10.4], "O41": [9.36, 6.74, 8.17], "O43": [3.93, 11.14, 1.8], "O44": [6.23, 8.64, 1.37], "O46": [6.03, 0.01, 3.42], "O49": [4.76, 9.13, 8.75], "O52": [2.84, 5.98, 7.68], "O53": [3.83, 3.71, 7.3], "O58": [10.07, 8.66, 9.7], "O59": [10.46, 10.34, 0.02], "O60": [2.9, 8.4, 6.92], "Si82": [9.53, 9.25, 11.11], "Si91": [3.27, 9.44, 8.03], "Si94": [6.65, 9.23, 11.51], "Si97": [1.94, 7.1, 7.03], "Si105": [1.55, 1.34, 10.83], "Zr110": [3.6, 10.04, 10.68]}}, {"charge": "−1", "unpaired_electrons": 1, "carriers": "on or beside the defect", "lowest_of_the_charges_tried_at_fermi_levels": "above 5.62 eV", "formation_energy_in_r2scan_ev": 4.9, "correction_included_in_hse06_ev": 0.2, "bonds_of_the_added_Zr": "O at 2.00, O at 2.03, N at 2.05, O at 2.06, O at 2.68, O at 2.79 Å", "atoms_with_most_spin": [{"atom": "Zr110", "spin": 0.63}], "unpaired_electrons_tried_in_either_method": [1], "starts": {"HSE06": 2, "r²SCAN": 8}, "largest_force_ev_per_angstrom": 0.023, "relaxed_positions_of_atoms_that_moved_over_0.15_angstrom": {"N12": [8.05, 10.11, 11.32], "N20": [1.97, 0.25, 0.04], "O22": [5.54, 10.32, 11.13], "O26": [2.25, 9.39, 9.38], "O31": [11.46, 1.54, 11.39], "O43": [3.9, 11.2, 1.72], "O44": [6.23, 8.63, 1.38], "O46": [5.99, -0.04, 3.37], "O49": [4.78, 9.06, 8.66], "O58": [10.04, 8.65, 9.69], "O59": [10.44, 10.35, 0.01], "O60": [2.84, 8.5, 6.99], "O68": [3.24, 8.48, 0.13], "Si82": [9.51, 9.25, 11.11], "Si91": [3.25, 9.48, 8.17], "Si94": [6.61, 9.22, 11.51], "Si95": [2.31, 0.12, 1.66], "Si105": [1.46, 1.39, 10.83], "Zr110": [3.55, 10.15, 10.77]}}], "notes_on_the_results": {"warnings": ["HSE06 often shares a hole between two O in silica, as at five of our six sites of Al there, where spin resonance finds it on one."]}}